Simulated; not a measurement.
{"formula": "C22H18CdN8O8", "space_group": "P-1", "property": "effective masses", "method": {"name": "r²SCAN+rVV10 without spin–orbit coupling or phonons, as the bare bands' conductivity masses, averaged over each edge's carriers at 300 K", "program": "The DFT code and BoltzTraP2 26.3.1"}, "notes": ["A carrier's mass is the harmonic mean over directions.", "The distance to the next band is the least at one k-point, among the states within 0.1 eV of the edge.", "A density-of-states mass gives the effective density of states at 300 K, and can lie under the conductivity mass where a band isn't parabolic.", "Values are capped at 50 mₑ. A heavier mass is only rough, and the interpolation's noise can make it far too light.", "Coordinates of k are in the reciprocal axes of the conventional cell.", "The remaining notes are on the crystal's structure and ground state.", "The gap in r²SCAN+rVV10 is typically 20 to 30% too narrow, by our tests."], "caution": "Some of these results are doubtful; see the notes after them.", "values": {"electron_mass_mₑ": 9.5, "electron_masses_by_direction_mₑ": {"at 2° from [110]": 6.2, "at 12° from [1−10]": 8.4, "at 10° from c": 27}, "electron_density_of_states_mass_mₑ": 6.8, "effective_density_of_conduction_states_at_300_K_per_cm3": 4.5e+20, "conduction_bottom_at": "zone-boundary point k = (0.5, 0, −0.5)", "distance_to_the_next_conduction_band_eV": 0.07, "hole_mass_mₑ": 13, "hole_masses_by_direction_mₑ": {"at 17° from c": 7.2, "at 23° from a": 12, "at 3° from the normal to the ac plane": "over 50"}, "hole_density_of_states_mass_mₑ": 12, "effective_density_of_valence_states_at_300_K_per_cm3": 1.1e+21, "valence_top_at": "zone-boundary point k = (−0.5, 0.5, 0.5)", "distance_to_the_next_valence_band_eV": 0.0}, "structure": {"cell": {"a": 7.555, "b": 7.877, "c": 9.797, "alpha": 91.28, "beta": 95.74, "gamma": 109.3}, "sites": [["Cd", "1a", 0, 0, 0], ["C", "2i", 0.0184, 0.3409, 0.2117], ["C", "2i", 0.081, 0.4586, 0.3275], ["C", "2i", 0.1173, 0.1247, 0.3197], ["C", "2i", 0.1692, 0.4073, 0.4417], ["C", "2i", 0.1866, 0.2359, 0.4398], ["C", "2i", 0.2983, 0.8239, 0.1276], ["C", "2i", 0.3102, 0.0315, 0.5777], ["C", "2i", 0.4312, 0.8093, 0.2303], ["C", "2i", 0.4284, 0.1329, 0.1385], ["C", "2i", 0.4371, 0.8697, 0.7556], ["C", "2i", 0.4368, 0.0338, 0.7062], ["O", "2i", 0.1376, 0.2186, 0.8454], ["O", "2i", 0.2667, 0.4571, 0.9849], ["O", "2i", 0.2504, 0.8971, 0.4984], ["O", "2i", 0.3368, 0.4578, 0.7754], ["N", "2i", 0.0387, 0.1787, 0.2079], ["N", "2i", 0.2485, 0.3801, 0.8705], ["N", "2i", 0.2772, 0.1892, 0.5562], ["N", "2i", 0.2937, 0.982, 0.0832], ["H", "2i", 0.0484, 0.6224, 0.8806], ["H", "2i", 0.0645, 0.5902, 0.3279], ["H", "2i", 0.1265, -0.009, 0.314], ["H", "2i", 0.1884, 0.7041, 0.0818], ["H", "2i", 0.2238, 0.4983, 0.5323], ["H", "2i", 0.3092, 0.2815, 0.6382], ["H", "2i", 0.3374, 0.7446, 0.7093], ["H", "2i", 0.4225, 0.6769, 0.2628], ["H", "2i", 0.4238, 0.2598, 0.1007]], "relaxed_in": "r²SCAN+rVV10", "starting_structure": "a measured one from the Crystallography Open Database"}, "ground_state": {"method": "r²SCAN+rVV10", "program": "dft", "energy_above_hull_meV_per_atom": 347, "magnetic_order": "none"}, "notes_on_the_results": {"notes": ["The valence band comes within 0.02 eV of its top at the zone-boundary point k = (0.5, 0, −0.5) too.", "Holes, whose edge lies at the zone-boundary point k = (−0.5, 0.5, 0.5): 7.22 mₑ at 17° from c, 11.7 at 23° from a and 84 at 3° from the normal to the ac plane, with a harmonic mean of 12.7. Their band comes within 0.02 eV of that edge at the zone-boundary point k = (0.5, 0, −0.5), where the gap counts as direct. Their density-of-states mass, with all bands and valleys, is 12.4 mₑ. At the edge's own wavevector, the next band lies 0.06 eV lower. Among the states within 0.1 eV of the edge, that vertical distance falls to zero.", "The remaining notes are on the crystal's structure and ground state.", "The crystal's relaxation moved far from the starting structure.", "Its volume ends 6% smaller than in the measured structure from which it began. The calculation leaves out thermal and zero-point expansion."], "on_the_method": {"known_error": "We have no test on bands as narrow as its electrons' and holes', whose masses depend strongly on the functional, and whose real carriers often hop as small polarons."}}, "run_times": {"this_property": ["r²SCAN+rVV10 single point with band energies, 5 runs (57 atoms, 18 k-points): from 9 s (bands at 1 k-point) to 51 s (bands at 320 k-points) on 16 vCPUs (AMD EPYC), summing to 2.8 min.", "BoltzTraP2, band interpolation and Boltzmann transport (57 atoms, 7 bands, 319 irreducible k-points): 2 s on 4 vCPUs (AMD EPYC).", "Together these used 45 vCPU-minutes."]}}